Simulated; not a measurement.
{"formula": "Zn2AlO2N", "space_group": "Cmc2_1", "property": "second-order optical susceptibility", "method": {"name": "r²SCAN perturbation theory to third order, for the electrons at low frequency with the ions held", "program": "The DFT code, with our own scripts for the figures over directions", "known_error": "In our tests on 17 crystals with gaps over 1.5 eV in r²SCAN, a main entry was typically 15% from the one measured with infrared light and at worst 3 times it, in NaNO₂, and small entries were far rougher."}, "notes": ["The response has local fields but no excitons, and keeps r²SCAN's own gap, which is about 2.3 eV on its k-mesh, though a mesh can miss the band edges.", "d is half of χ⁽²⁾, in Voigt's notation with x, y and z along a, b and c. Symmetry, and Kleinman's at low frequency, gives the entries that aren't listed, and all change sign in the inverted crystal.", "A powder's d is Kurtz and Perry's root mean square over orientations, which ignores phase matching. The largest d is a size, without its sign.", "r²SCAN can make the gap of an oxide of Zn far too narrow and the electrons' response too large, as in our tests it made ZnO's d₃₃ three times what Zu et al. (arXiv:2304.14532) measured.", "The remaining notes are on the crystal's structure and ground state.", "The gap of an oxide of Zn, Cd, In or tetravalent Sn in r²SCAN is often half the real one."], "structure": {"cell": {"a": 9.463, "b": 5.531, "c": 5.169}, "sites": [["Zn", "8b", 0.1594, 0.1751, 0], ["Al", "4a", 0, 0.3406, 0.4963], ["O", "8b", 0.1551, 0.1761, 0.6045], ["N", "4a", 0, 0.3548, 0.1405]], "relaxed_in": "r²SCAN", "starting_structure": "a calculated one from the Alexandria database"}, "values": {"powder_d_pm_per_V": 2.45, "largest_d_with_pump_and_harmonic_polarised_alike_pm_per_V": 5.72, "light_polarised_for_that_d": "along c", "d_pm_per_V": {"d33": 5.72, "d31": -1.53, "d32": 0.28}, "refractive_indices_for_light_polarised": {"along a": 2.025, "along b": 2.025, "along c": 2.043}, "miller_ratio_pm_per_V": 0.08}, "ground_state": {"method": "r²SCAN", "program": "dft", "energy_above_hull_meV_per_atom": 10, "magnetic_order": "none"}, "notes_on_the_results": {"notes": ["Miller's ratio is the powder's d over the cube of the mean linear susceptibility. The run bounds its own numerical error at 0.01 pm/V in an entry of d."]}, "run_times": {"this_property": ["r²SCAN DFPT Raman tensors and χ⁽²⁾ with their ground state (12 atoms, 5×5×5 k-mesh, 8×8×8 k-mesh for the density and further k-points of its own for the field's response): 1.7 min on 16 vCPUs (AMD EPYC)."]}}